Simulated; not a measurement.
{"formula": "Ba2Zn4In3Ga", "space_group": "P-4m2", "property": "relaxed structure and formation energy", "method": {"name": "r²SCAN", "program": "dft", "known_error": "On alloys and other crystals with few anions or none in our tests, it missed measured formation enthalpies by 0.05 eV per atom and volumes by 1.5% on average. Its competing phases and elements may have used any of our builds. Put on one zero, their energies agreed within 0.13 meV per atom in nine of ten, but about one magnetic run in fifty ended in another state."}, "notes": ["A learned potential took the relaxation's first steps, and DFT finished it. No distortion of lower symmetry was looked for, except any that an order of spins or orbitals brings, so the crystal may be unstable against one.", "The hull is built from a list of measured and predicted phases of these elements, in the same method. Most of those were relaxed by a learned potential and then loosely by DFT, which in a few left the potential's cell as it was.", "The states at the Fermi level are averaged over about 0.1 eV.", "A label such as Zn1 counts that element's sites, in the structure's order.", "Our list of phases has no other structure of this formula, so none was compared."], "structure": {"cell": {"a": 4.65, "c": 11.437}, "sites": [["Ba", "2g", 0, 0.5, 0.2505], ["Zn", "1a", 0, 0, 0], ["Zn", "1b", 0.5, 0.5, 0], ["Zn", "2g", 0, 0.5, 0.6291], ["In", "1c", 0.5, 0.5, 0.5], ["In", "2g", 0, 0.5, 0.8717], ["Ga", "1d", 0, 0, 0.5]], "relaxed_in": "r²SCAN", "before_relaxation": {"source": "a calculated one from the Alexandria database", "space_group": "P-4m2", "cell": {"a": 4.728, "c": 11.451}, "sites": [["Ba", "2g", 0, 0.5, 0.2504], ["Zn", "1a", 0, 0, 0], ["Zn", "1b", 0.5, 0.5, 0], ["Zn", "2g", 0, 0.5, 0.6282], ["In", "1c", 0.5, 0.5, 0.5], ["In", "2g", 0, 0.5, 0.871], ["Ga", "1d", 0, 0, 0.5]]}}, "values": {"formation_energy_eV_per_atom": -0.372, "energy_above_hull_meV_per_atom": 72, "cohesive_energy_eV_per_atom": 2.37, "band_gap_eV": 0.0, "states_at_fermi_level_per_eV_per_atom": 0.41, "unenhanced_sommerfeld_coefficient_mJ_per_K2_per_mol_of_atoms": 0.98, "density_g_per_cm3": 6.38, "volume_Å3_per_atom": 24.73, "magnetic_order": "none", "dimensions_of_bonding": 3, "is_polar": false, "nearest_neighbours_Å": {"Zn–Ga": 2.75, "Zn–In": 2.75, "Ba–Zn": 3.56}, "neighbours": {"Ba": "8 Zn (4 at 3.56 and 4 at 3.69 Å), 6 In (4 at 3.57 and 2 at 3.68 Å) and 2 Ga at 3.68 Å", "Zn1 and Zn2": "4 In at 2.75 Å, 4 Zn at 3.29 Å and 4 Ba at 3.69 Å", "Zn3": "3 In (2 at 2.75 and 1 at 2.78 Å), 2 Ga at 2.75 Å and 4 Ba at 3.56 Å", "In1": "4 Zn at 2.75 Å, 4 Ga at 3.29 Å and 4 Ba at 3.68 Å [distorted cuboctahedron]", "In2": "5 Zn (4 at 2.75 and 1 at 2.78 Å) and 4 Ba at 3.57 Å", "Ga": "4 Zn at 2.75 Å, 4 In at 3.29 Å and 4 Ba at 3.68 Å [distorted cuboctahedron]"}, "lowest_mixture_of_other_formulas": [{"formula": "BaZn13", "space_group": "Fm-3c", "share_of_atoms": 0.42, "formation_energy_eV_per_atom": -0.216, "structure_is_from": "the Materials Project"}, {"formula": "BaIn2", "space_group": "Imma", "share_of_atoms": 0.405, "formation_energy_eV_per_atom": -0.655, "structure_is_from": "the Materials Project"}, {"formula": "BaGa4", "space_group": "I4/mmm", "share_of_atoms": 0.125, "formation_energy_eV_per_atom": -0.509, "structure_is_from": "the Materials Project"}, {"formula": "BaZnIn3", "space_group": "I4mm", "share_of_atoms": 0.05, "formation_energy_eV_per_atom": -0.479, "structure_is_from": "the Materials Project"}], "energy_above_that_mixture_meV_per_atom": 72}, "notes_on_the_results": {"notes": ["The formation energy is relative to bcc Ba, hcp Zn, tetragonal In and α-Ga.", "No lower state came from starting with parallel spins."]}, "run_times": {"relaxation_and_ground_state": ["The learned potential PET-MAD, first guess at the structure, which DFT may not use (10 atoms): 8 s on 4 vCPUs (AMD EPYC).", "r²SCAN single point, 5 runs (10 atoms): from 10 s (128 k-points, light settings) to 22 s (384 k-points) on 4 vCPUs (AMD EPYC), summing to 81 s.", "r²SCAN relaxation (10 atoms, 192 k-points, 5 steps): 14 s on 16 vCPUs (AMD EPYC).", "r²SCAN single point with band energies (10 atoms, 196 k-points, bands at 101 k-points): 12 s on 16 vCPUs (AMD EPYC).", "Together these used 13 vCPU-minutes."]}}